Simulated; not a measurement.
{"formula": "Ti2Cu2Au", "space_group": "P4/mbm", "property": "Bader charges", "method": {"name": "r²SCAN, with Bader's analysis of the density", "program": "our DFT code", "known_error": "In our tests on over 100 crystals, our DFT code's and VASP's mean charges of an element differed by 0.01 e in the median, and by about 0.3 e at most, in perchlorates, where our DFT code's match a calculation with all the electrons."}, "notes": ["A Bader charge is not an oxidation state: in a salt it's usually smaller, and in an alloy it also counts how the atoms share the space.", "Our own script averages the atoms' charges, and gives any maximum of the density on a bond between two like atoms of a non-metal or metalloid to those atoms.", "Electrons between the atoms, as in an electride, count as an atom's unless the density has a maximum there.", "The values leave out spin–orbit coupling."], "values": {"mean_charges_e": {"Ti": 1.48, "Cu": -0.89, "Au": -1.18}, "mean_basin_volumes_Å3": {"Ti": 10.3, "Cu": 15.2, "Au": 22.7}}, "structure": {"cell": {"a": 6.695, "c": 3.288}, "sites": [["Ti", "4g", 0.1692, 0.6692, 0], ["Cu", "4h", 0.3728, 0.8728, 0.5], ["Au", "2b", 0, 0, 0.5]], "relaxed_in": "r²SCAN", "starting_structure": "a calculated one from the Alexandria database"}, "ground_state": {"method": "r²SCAN", "program": "our DFT code", "energy_above_hull_meV_per_atom": 81, "magnetic_order": "none"}, "run_times": {"this_property": ["Our DFT code, r²SCAN single point with Bader charges (10 atoms, 576 k-points): 63 s on 4 vCPUs (Intel Xeon)."]}}